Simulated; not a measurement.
{"formula": "Zr6RuSe2", "space_group": "P-62m", "property": "relaxed structure and formation energy", "method": {"name": "r²SCAN", "program": "dft", "known_error": "On compounds other than oxides and halides in our tests, it missed measured formation enthalpies by 0.06 eV per atom and volumes by 1.6% on average. Its competing phases and elements may have used any of our builds. Put on one zero, their energies agreed within 0.13 meV per atom in nine of ten, but about one magnetic run in fifty ended in another state."}, "notes": ["A learned potential took the relaxation's first steps, and DFT finished it. No distortion of lower symmetry was looked for, except any that an order of spins or orbitals brings, so the crystal may be unstable against one.", "The hull is built from a list of measured and predicted phases of these elements, in the same method. Most of those were relaxed by a learned potential and then loosely by DFT, which in a few left the potential's cell as it was.", "In our tests the cohesive energies of 22 transition metals missed by 0.4 eV per atom on average, and a compound carries its elements' errors in proportion.", "The states at the Fermi level are averaged over about 0.1 eV.", "A label such as Zr1 counts that element's sites, in the structure's order.", "Our list of phases has no other structure of this formula, so none was compared."], "structure": {"cell": {"a": 7.613, "c": 3.57}, "sites": [["Zr", "3f", 0.4152, 0, 0], ["Zr", "3g", 0.7457, 0, 0.5], ["Ru", "1a", 0, 0, 0], ["Se", "2d", "1/3", "2/3", 0.5]], "relaxed_in": "r²SCAN", "before_relaxation": {"source": "a calculated one from the Alexandria database", "space_group": "P-62m", "cell": {"a": 7.653, "c": 3.566}, "sites": [["Zr", "3f", 0.4135, 0, 0], ["Zr", "3g", 0.7437, 0, 0.5], ["Ru", "1a", 0, 0, 0], ["Se", "2d", "1/3", "2/3", 0.5]]}}, "values": {"formation_energy_eV_per_atom": -0.801, "energy_above_hull_meV_per_atom": 64, "cohesive_energy_eV_per_atom": 5.86, "band_gap_eV": 0.0, "states_at_fermi_level_per_eV_per_atom": 0.69, "unenhanced_sommerfeld_coefficient_mJ_per_K2_per_mol_of_atoms": 1.62, "density_g_per_cm3": 7.47, "volume_Å3_per_atom": 19.91, "magnetic_order": "none", "dimensions_of_bonding": 3, "is_polar": false, "nearest_neighbours_Å": {"Zr–Ru": 2.63, "Zr–Se": 2.89}, "neighbours": {"Zr1": "4 Se at 2.90 Å, 8 Zr (2 at 3.08, 4 at 3.29 and 2 at 3.57 Å) and 1 Ru at 3.16 Å", "Zr2": "2 Ru at 2.63 Å, 2 Se at 2.89 Å and 10 Zr at 3.08 to 3.57 Å", "Ru": "9 Zr (6 at 2.63 and 3 at 3.16 Å)", "Se": "9 Zr (3 at 2.89 and 6 at 2.90 Å)"}, "shortest_distances_of_other_pairs_Å": {"Ru–Ru": 3.57}, "lowest_mixture_of_other_formulas": [{"formula": "Zr2Se", "space_group": "Pnnm", "share_of_atoms": 0.667, "formation_energy_eV_per_atom": -1.058, "structure_is_from": "the Materials Project"}, {"formula": "ZrRu", "space_group": "Pm-3m", "share_of_atoms": 0.222, "formation_energy_eV_per_atom": -0.72, "structure_is_from": "the Materials Project"}, {"formula": "Zr", "share_of_atoms": 0.111}], "energy_above_that_mixture_meV_per_atom": 64}, "notes_on_the_results": {"notes": ["Through its 4 Se, Zr1 shares edges with 8 Zr, and corners with 16 Zr (Zr–Se–Zr 69 to 142°). Through its 2 Se, Zr2 shares edges with 2 Zr, and corners with 12 Zr (Zr–Se–Zr 69 to 142°). That count leaves out Ru.", "The formation energy is relative to ω-Zr (lower in r²SCAN than its usual form), hcp Ru and trigonal Se.", "No lower state came from starting with parallel or opposed spins."]}, "run_times": {"relaxation_and_ground_state": ["The learned potential PET-MAD, first guess at the structure, which DFT may not use (9 atoms): 10 s on 4 vCPUs (AMD EPYC).", "r²SCAN single point, 10 runs (9 atoms): from 9 s (250 k-points, light settings) to 33 s (250 k-points, spin-polarised, light settings) on 4 vCPUs (AMD EPYC), summing to 3.1 min.", "r²SCAN single point, 2 runs (18 atoms, spin-polarised, light settings): 17 s (5×5×5 k-mesh) and 30 s (180 k-points) on 16 vCPUs (AMD EPYC).", "r²SCAN relaxation (9 atoms, 275 k-points, 5 steps): 19 s on 4 vCPUs (AMD EPYC).", "r²SCAN relaxation (9 atoms, 686 k-points, 3 steps): 10 s on 16 vCPUs (AMD EPYC).", "r²SCAN single point with band energies (9 atoms, 275 k-points, bands at 132 k-points): 12 s on 16 vCPUs (AMD EPYC).", "Together these used 33 vCPU-minutes."]}}